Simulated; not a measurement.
{"formula": "ScNiIrZn", "space_group": "Pmmm", "property": "optical response and colour of a metal", "method": {"name": "r²SCAN", "program": "dft", "known_error": "In our tests on 21 metals, its reflectance near 633 nm missed the measured one by 4 percentage points in the median, but by 19 to 28 in copper, TiN and AuAl₂, and in an earlier test by 38 in VN."}, "notes": ["The spectrum is that of independent particles, without local fields or spin–orbit coupling. The free electrons' damping isn't calculated, but taken as 0.1 eV. The transitions between bands are smeared by 0.1 eV, and their lifetimes, which would smooth peaks and dips, are left out.", "A reflectance is a flat surface's at normal incidence, and the colour is that of its mirror reflection in daylight. They and ε are means over polarisations. The film is free-standing and has that mean ε, and the sunlight is AM1.5G. The sphere is far smaller than the wavelength, and a value for a range is a mean over photon energy.", "The lowest plasmon is taken as the first energy at which ε₁ rises through zero with an ε₂ under 2, or under 5 if that zero is sharp. The strongest peak of energy loss can lie far higher. Over 8 eV ε₁ often grazes zero, so the plasmon can be many eV wide, and another zero could have counted. Its energy hasn't been tested against measurement."], "structure": {"cell": {"a": 3.484, "b": 4.024, "c": 4.039}, "sites": [["Sc", "1a", 0, 0, 0], ["Ni", "1d", 0.5, 0, 0.5], ["Ir", "1f", 0.5, 0.5, 0], ["Zn", "1g", 0, 0.5, 0.5]], "relaxed_in": "r²SCAN", "starting_structure": "a calculated one from the Alexandria database"}, "values": {"unscreened_plasma_energy_of_free_electrons_eV": 3.47, "least_unscreened_plasma_energy_over_polarisations_eV": 3.14, "polarisation_of_plasmon_and_onset": "along a", "lowest_plasmon_eV": 14.62, "interband_onset_eV": null, "reflectance_percent": {"450 nm": 51, "550 nm": 65, "633 nm": 67, "650 nm": 67}, "permittivity_at_633_nm": {"ε1": -9.4, "ε2": 33}, "interband_ε2": {"0.5 eV": 15, "0.75 eV": 30, "1 eV": 46, "1.25 eV": 55, "1.5 eV": 46, "2 eV": 31, "3 eV": 13, "5 eV": 9.2}, "plasmonic_quality_−ε1/ε2_at_633_nm": 0.28, "colour_CIELAB": {"L*": 84, "a*": -2, "b*": 11, "C*": 11}, "sunlight_absorbed_by_an_opaque_piece_percent": 38, "daylight_through_a_10_nm_film_percent": 18, "width_of_hyperbolic_range_eV": 0.0, "absorption_of_a_small_sphere_in_water_um2_per_um3": {"400 to 700 nm": 15, "700 to 1350 nm": 2.7}, "mean_interband_ε2_from_800_to_2500_nm": 41}, "ground_state": {"method": "r²SCAN", "program": "dft", "energy_above_hull_meV_per_atom": 101, "magnetic_order": "none"}, "notes_on_the_results": {"notes": ["The free electrons' plasma energy is 3.47 eV (3.9 along a, 3.3 along b and 3.1 along c). The plasmon is given for light polarised along a, where the crystal conducts best. That polarisation's ε₁ first rises through zero at 0.53 eV, but with an ε₂ of 19 that is too damped to count as a plasmon. The lowest zero that is sharp, or has little loss, is the plasmon at 14.62 eV.", "Up to 8 eV, the mean ε₂ of the transitions between bands has local peaks of 55 at 1.2 eV and 15 at 4.0 eV. For light polarised along a, the ε₂ of the transitions between bands is already over 1 at 0.3 eV, the lowest energy that is looked at, so no onset is given. A clear window, in which it stays under 1 just above the plasmon, is looked for only where the plasmon lies under 5 eV.", "At 633 nm, depending on the polarisation, it reflects 71% along a, 65% along b and 66% along c, a contrast of 6 points.", "The absorption of a small sphere of it in water has no strong, clear peak between 0.5 and 5 eV, but rises to 60 μm² per μm³ by 5 eV. The sphere's plasmon needs ε₁ near −3.5 and a small ε₂.", "From 1.34 eV to 1.92 eV, ε₁ is negative for one polarisation and positive for another, and that is the widest of several such stretches. But to count as hyperbolic it has to be larger in size than ε₂ in both, and no such range is 0.05 eV wide. Within that stretch it comes nearest at 1.70 eV, where ε is −6.0 + 51i along a, 8.4 + 39i along b and −8.1 + 37i along c."]}, "run_times": {"this_property": ["r²SCAN single point with independent-particle optics (4 atoms, 1,008 k-points, 504-point k-mesh for the optics, 65 bands, k·p interpolation between the k-points): 28 s on 4 vCPUs (AMD EPYC)."]}}